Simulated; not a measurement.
{"formula": "Tl3TaS4", "space_group": "I-43m", "property": "the gap in a hybrid made for molecules, with unscreened exchange at long range", "method": {"name": "a long-range corrected hybrid, starting from the crystal as relaxed in r²SCAN+rVV10", "program": "dft", "settings": {"hybrid": "LC-wPBE"}, "run_in": "LC-ωPBE", "as_run": ["The DFT code calculated the crystal as relaxed in r²SCAN+rVV10, with no atom moved, in LC-ωPBE, which has no exact exchange at short range and 100% at long range, on PBE."], "in_general": "CAM-B3LYP (Yanai et al., 2004) and LC-ωPBE (Vydrov and Scuseria, 2006) lack a crystal's screening. Spin–orbit coupling and zero-point motion are left out. Allowing for those, in our tests CAM-B3LYP's gaps were 1 to 3 eV too wide in semiconductors and main-group oxides, and LC-ωPBE's 4 to 5, reaching 5 and 7 with partly filled d shells. CAM-B3LYP was within about 1 eV in alkali halides and alkaline-earth fluorides. The DFT code gives the levels and the moments. Our own scripts find the band edges, taking levels between the k-mesh's points from a like hybrid of shorter range.", "caveats": ["Spin–orbit coupling, which is left out, may narrow this gap. In our tests on 202 insulators with thallium, pooled over methods from PBE and r²SCAN to hybrids and G₀W₀, it took 0.15 eV off the gap in the median, and up to 1.0."]}, "notes": ["The DFT code calculated the crystal as relaxed in r²SCAN+rVV10, with no atom moved, in LC-ωPBE, which has no exact exchange at short range and 100% at long range, on PBE."], "structure": {"cell": {"a": 7.652}, "sites": [["Tl", "6b", 0, 0.5, 0.5], ["Ta", "2a", 0, 0, 0], ["S", "8c", 0.1718, 0.1718, 0.1718]], "relaxed_in": "r²SCAN+rVV10", "starting_structure": "a measured one from the Crystallography Open Database"}, "values": {"band_gap_by_LC-ωPBE_in_eV": 7.68}, "notes_on_the_results": {"notes": ["Band gap (LC-ωPBE): 7.68 eV, direct, at N. Spin–orbit coupling, which is left out, may narrow this gap. In our tests on 202 insulators with thallium, pooled over methods from PBE and r²SCAN to hybrids and G₀W₀, it took 0.15 eV off the gap in the median, and up to 1.0. r²SCAN+rVV10's own gap is 2.81 eV, from N to H, and its least direct gap is 2.82 eV."]}, "run_times": {"this_calculation": ["LC-ωPBE single point (8 atoms, 4×4×4 k-mesh): 32 s on 16 vCPUs (AMD EPYC).", "The DFT code, double-range-separated hybrid single point with band energies (8 atoms, 4×4×4 k-mesh, bands at 2 k-points): 48 s on 16 vCPUs (AMD EPYC).", "Together these used 21 vCPU-minutes."]}}